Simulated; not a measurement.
{"material": "A free film of monoclinic (P2₁/c) ZrO2 with (110) faces, 8 layers of cations thick, at its crystal's own lattice, with 2 × (H2O taken up) on each face of the cell", "series": ["A free film of monoclinic (P2₁/c) ZrO2 with (110) faces, 8 layers of cations thick, at its crystal's own lattice, with both faces ended alike. What changes is the ending.", "A free film of a compound in the phase monoclinic (P2₁/c) with (110) faces, 8 layers of cations thick, at its crystal's own lattice, with 2 × (H2O taken up) on each face of the cell. What changes is the compound.", "A free film of ZrO2 with faces that come from the fluorite cube's {110}, 8 layers of cations thick, at its crystal's own lattice, with 2 × (H2O taken up) on each face of the cell. What changes is the phase and its face.", "A free film of monoclinic (P2₁/c) ZrO2 with (110) faces, 8 layers of cations thick, at its crystal's own lattice, with n × (H2O taken up) on each face of the cell. What changes is the number n."], "method": "Plane-wave PAW DFT in VASP 6.6.1, with static nuclei and a 600 eV cutoff, on a neutral periodic film of Zr16O36H8 with 14 Å of vacuum and a dipole correction. It was cut from the crystal's r²SCAN+rVV10 structure (indexed on a cell of 5.130, 5.234 and 5.291 Å at 90.0°, 99.1° and 90.0°), with a face of 5.291 × 7.328 Å at 96.4°. Energies are on a 2×1 k-mesh that is shifted off Γ. Levels are on a 2×2 one with Γ, which can miss a band's edge, and so are HSE06's energies, as differences from r²SCAN+rVV10's. One-shot HSE06 is HSE06's energy and levels on r²SCAN+rVV10's orbitals, without self-consistency. There is no vibrational energy, substrate or electrode. The learned potential PET-MAD, with an electrostatic term of ours, relaxed 543 arrangements of a face on 1 cut of the crystal, with the inside held, and then 47 whole films. With its steps, r²SCAN+rVV10 relaxed 3 structures, and this is the lowest that keeps the phase. The others ended +0.03 and +0.03 eV from it. No larger cell was searched, and no other phase unless the film fell into it. Every atom was free, with no symmetry. The other functionals' values are single points on that structure and on its crystal's. By our own marks, a film keeps its phase if at most a twentieth of its middle layers' bonds break, as few are new, and as vectors they lie within 0.42 Å of the crystal's on average. A bond that moves by over 1.2 Å counts as broken.", "known_errors": ["r²SCAN+rVV10's adsorption energies of water, with no vibrations, against 10 heats measured on oxides' powders: 39% off on average (our mark is 25%), and 10 are too large in size; the changes between them are 59% off (mark 50%), and 26 of 33 go the right way. This missed our marks.", "r²SCAN+rVV10's adsorption energies of water and ammonia, with no vibrations, against 6 from thermal desorption off single faces of TiO2 and MgO: 24% off on average (our mark is 25%), and 5 are too large in size; the changes between them are 40% off (mark 50%), and 6 of 6 go the right way. This met our marks.", "r²SCAN+rVV10's surface energies with water, against 7 measured on powders: 62% off on average (our mark is 25%), and 0 are too large in size; the changes between them are 92% off (mark 50%), and 13 of 17 go the right way. This missed our marks.", "The crystals' ionisation energies in HSE06, one-shot or self-consistent, against 9 from photoemission on oxides and GaN: 7% off on average (our mark is 10%), and 3 are too large in size; the changes between them are 71% off (mark 50%), and 24 of 27 go the right way. This missed our marks.", "A search with twice the effort, from another seed, found a lower form, by over 0.02 J/m², in 3 of 34 films with an ending or moved ions that keep their phase. The largest gain was 0.09 J/m², or 8% of their mean surface energy.", "The records give the forms so found, but a film with no such start may have missed as much.", "With hydrogen on the faces, the levels depend on which of several nearly tied arrangements is lowest. In 33 of our first 94 watered films with several forms, those within 0.1 eV of each other differed by over 0.5 eV in the vacuum's step, and by up to 1.9 eV, or 30% of an ionisation energy.", "In PBEsol, Quantum ESPRESSO's energies for each area differ from VASP's by 1.1% on average, in 82 of our bare films.", "On average over the 319 of our bare ZrO2 films that had both, one-shot HSE06 differs from self-consistent HSE06 by 0.2% in the energy for each area, +0.05 eV (+0.6%) in the ionisation energy and +0.12 eV (+2.4%) in the gap."], "thickness_at_the_crystal's_density_nm": 1.46, "r²SCAN+rVV10_phase": "Of the 78 bonds that its middle has as cut, it has broken 0, and it has made 0 new. As vectors they lie 0.05 Å from the crystal's. The coordination there is 6.7. So it keeps its phase.", "energies": {"about": "The film's energy over that of its crystal and the gases, for the area of its two faces, so it's their mean. The cell takes up 4 H2O, as free molecules at 0 K.", "surface_energy_J_per_m2": {"r²SCAN+rVV10": 0.287, "r²SCAN": 0.173, "PBEsol": 0.114, "LDA": 0.035, "one-shot HSE06": 0.17, "spread_as_percent_of_the_main_value": 88}, "the_compound's_usual_phase": "monoclinic (P2₁/c)", "the_film's_energy_over_that_phase's_crystal_and_the_gases_meV_per_cation": {"r²SCAN+rVV10": 86.1, "r²SCAN": 51.9, "PBEsol": 34.4, "LDA": 10.6, "one-shot HSE06": 51.0}, "coverage": "5.19 × (H2O taken up) per nm²", "energy_of_the_change_from_the_bare_film_eV": {"for": "each (H2O taken up)", "r²SCAN+rVV10": -1.714, "r²SCAN": -1.587, "PBEsol": -1.513, "LDA": -1.838, "one-shot HSE06": -1.447, "methods_agree_on_the_sign": "yes"}}, "r²SCAN+rVV10_stress": {"about": "The film's stress beyond its crystal's, as the mean of its two faces. It's positive where a face would shrink, and x is along the cell's first axis.", "surface_stress_N_per_m": {"xx": -0.51, "yy": 0.69, "xy": 0.03}}, "levels_eV": {"the_top's_vacuum_over_the_bottom's": {"r²SCAN+rVV10": 0.02, "r²SCAN": 0.02, "PBEsol": 0.02, "LDA": 0.02}, "about_the_edges": "Against the vacuum beside each face. The film's own edges are its last filled and first empty levels, wherever in the film they lie. The crystal's edges are those of the bulk, placed by the mean potential at the middle layers' cations, so they leave out surface states and confinement.", "the_film's_own_edges": {"r²SCAN+rVV10": {"top": {"ionisation_energy": 5.89, "electron_affinity": 1.62}, "bottom": {"ionisation_energy": 5.87, "electron_affinity": 1.6}, "gap": 4.27}, "one-shot HSE06": {"top": {"ionisation_energy": 6.65, "electron_affinity": 1.17}, "bottom": {"ionisation_energy": 6.63, "electron_affinity": 1.16}, "gap": 5.47}}, "the_crystal's_edges": {"r²SCAN+rVV10": {"top": {"ionisation_energy": 5.86, "electron_affinity": 1.71}, "bottom": {"ionisation_energy": 5.84, "electron_affinity": 1.69}, "gap": 4.15}, "one-shot HSE06": {"top": {"ionisation_energy": 6.59, "electron_affinity": 1.28}, "bottom": {"ionisation_energy": 6.57, "electron_affinity": 1.26}, "gap": 5.31}}, "change_in_the_crystal's_ionisation_energy_from_the_bare_film_as_the_faces'_mean": {"r²SCAN+rVV10": -0.23, "one-shot HSE06": -0.23, "methods_agree_on_the_sign": "yes"}}, "r²SCAN+rVV10_structure": {"about": "Coordinations are Hoppe's effective ones, with their weighted bond lengths. An anion's charge is Bader's, with its hydrogens'. A face's anions are those down to 1.2 Å under its outer layer of cations.", "space_group_within_0.05_A": "P1", "its_cut_leaves_two_like_faces": true, "the_crystal": {"coordination": 6.7, "bond_A": 2.143, "bader_charge_e": 2.67, "anions": ["4 O on 3 cations at 2.10 Å, -1.31 e", "4 O on 4 cations at 2.21 Å, -1.36 e"]}, "layers_of_cations_from_the_top": {"coordination": [6.4, 6.8, 6.7, 6.7, 6.7, 6.7, 6.8, 6.4], "bond_A": [2.124, 2.149, 2.14, 2.143, 2.143, 2.14, 2.149, 2.124], "bader_charge_e": [2.66, 2.68, 2.67, 2.67, 2.67, 2.67, 2.68, 2.66]}, "spacings_between_them_A": [1.423, 2.173, 1.491, 2.143, 1.491, 2.173, 1.424], "their_changes_from_the_crystal's_percent": [-6.4, 2.5, -1.9, 1.1, -1.9, 2.5, -6.3], "each_face's_anions_and_any_foreign_ones_inside": {"top": ["4 O on 3 cations at 2.11 Å, -1.31 e", "1 OH on 1 cation at 2.10 Å, -0.71 e", "1 OH on 2 cations at 2.20 Å, -0.71 e", "1 OH2 on 1 cation at 2.27 Å, +0.01 e"], "bottom": ["4 O on 3 cations at 2.11 Å, -1.31 e", "1 OH on 1 cation at 2.10 Å, -0.71 e", "1 OH on 2 cations at 2.20 Å, -0.71 e", "1 OH2 on 1 cation at 2.27 Å, +0.01 e"]}, "cell_A": [[5.291, 0.0, 0.0], [-0.814, 7.283, 0.0], [0.0, 0.0, 31.8]], "fractional_positions": {"H": "0.1950 0.2554 0.7798; 0.9184 0.7804 0.7658; 0.0998 0.9697 0.7604; 0.5515 0.9979 0.7264; 0.4912 0.8090 0.2738; 0.9474 0.8352 0.2400; 0.1252 0.0260 0.2343; 0.8589 0.5501 0.2202", "O": "0.0895 0.8294 0.7585; 0.1296 0.1820 0.7564; 0.5332 0.9055 0.7048; 0.3672 0.5172 0.7048; 0.8898 0.5298 0.7035; 0.0506 0.0096 0.6817; 0.7293 0.2389 0.6650; 0.2568 0.3310 0.6400; 0.9025 0.7264 0.6376; 0.4066 0.7416 0.6373; 0.4780 0.0357 0.5925; 0.9764 0.0447 0.5913; 0.6241 0.4321 0.5889; 0.1408 0.5285 0.5671; 0.8264 0.7623 0.5477; 0.3398 0.8582 0.5266; 0.9877 0.2443 0.5239; 0.4898 0.2527 0.5214; 0.5556 0.5529 0.4790; 0.0577 0.5613 0.4766; 0.7057 0.9472 0.4738; 0.2192 0.0433 0.4527; 0.9048 0.2770 0.4333; 0.4216 0.3734 0.4115; 0.0693 0.7607 0.4091; 0.5676 0.7698 0.4079; 0.6393 0.0637 0.3631; 0.1432 0.0787 0.3629; 0.7890 0.4745 0.3604; 0.3163 0.5663 0.3355; 0.9950 0.7956 0.3186; 0.1562 0.2752 0.2969; 0.5121 0.9001 0.2956; 0.6789 0.2882 0.2956; 0.9222 0.6232 0.2438; 0.9553 0.9755 0.2419", "Zr": "0.0814 0.2947 0.6967; 0.1620 0.7467 0.6911; 0.6128 0.4980 0.6540; 0.7141 0.9729 0.6442; 0.1727 0.8000 0.5840; 0.2616 0.2740 0.5776; 0.7078 0.0161 0.5364; 0.7909 0.4887 0.5314; 0.2545 0.3170 0.4690; 0.3377 0.7895 0.4640; 0.7840 0.5316 0.4228; 0.8730 0.0054 0.4164; 0.3316 0.8323 0.3562; 0.4332 0.3072 0.3464; 0.8838 0.0583 0.3093; 0.9648 0.5104 0.3037"}}, "run_times": ["a crystal's r²SCAN+rVV10 relaxation in VASP, with steps from PET-MAD (12 atoms): 274 s on 16 vCPUs (AMD EPYC).", "a search of the faces with the learned potential PET-MAD, 5 runs (48 to 60 atoms): 105 to 475 s each on 16 vCPUs (AMD EPYC, Intel Xeon).", "a film's r²SCAN+rVV10 relaxation in VASP, with steps from PET-MAD, 4 runs (48 to 60 atoms): 533 to 1,417 s each on 16 vCPUs (AMD EPYC, Intel Xeon).", "relaxations with the learned potential PET-MAD, 2 runs (48 to 60 atoms): 29 to 30 s each on 8 vCPUs (AMD EPYC, Intel Xeon).", "a film's single points in VASP, in r²SCAN+rVV10, r²SCAN, PBEsol and the LDA, with Bader's charges by critic2, 2 runs (48 to 60 atoms): 1,022 to 1,426 s each on 16 vCPUs (AMD EPYC).", "a film's one-shot HSE06 single point in VASP, after one in r²SCAN+rVV10, 2 runs (48 to 60 atoms): 578 to 924 s each on 16 vCPUs (Intel Xeon).", "a crystal's single points in VASP, in r²SCAN+rVV10, r²SCAN, PBEsol and the LDA, with Bader's charges by critic2 (12 atoms): 163 s on 8 vCPUs (Intel Xeon).", "a crystal's one-shot HSE06 single point in VASP, after one in r²SCAN+rVV10, 2 runs (12 atoms): 160 to 197 s each on 8 vCPUs (AMD EPYC, Intel Xeon).", "a crystal's single points in VASP, in r²SCAN+rVV10, r²SCAN, PBEsol and the LDA, with Bader's charges by critic2 (12 atoms): 179 s on 16 vCPUs (AMD EPYC).", "a film's HSE06 single point in VASP, after one in r²SCAN+rVV10 (48 atoms): 4,874 s on 32 vCPUs (AMD EPYC).", "a crystal's HSE06 single point in VASP, after one in r²SCAN+rVV10 (12 atoms): 1,028 s on 32 vCPUs (AMD EPYC).", "a molecule's r²SCAN+rVV10 relaxation in VASP, and its single points in the other functionals (3 atoms): 457 s on 16 vCPUs (AMD EPYC)."]}